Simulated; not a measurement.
{"formula": "Ag2AsPSe4", "space_group": "P1", "property": "spin–orbit splittings at the band edges", "method": {"name": "r²SCAN with spin–orbit coupling", "program": "dft", "known_error": "In our tests on 11 semiconductors with no atom heavier than tellurium, r²SCAN's split-off energies were typically 5% under the measured ones (in Carrier and Wei, arXiv:cond-mat/0403409), while its gaps are usually too narrow, and its spin splittings have had only one test against measurement (Sakano et al., arXiv:1205.3005)."}, "notes": ["The bands, and so the gap, were made self-consistent with spin–orbit coupling, with no atom moved.", "Coordinates of k are in the reciprocal axes of the conventional cell.", "The remaining notes are on the crystal's structure and ground state.", "r²SCAN+rVV10 puts Cu's and Ag's filled d levels too high, so such a compound's gap is typically 0.6 to 1.1 eV too narrow, and can close."], "structure": {"cell": {"a": 5.795, "b": 5.79, "c": 6.183, "alpha": 90.95, "beta": 91.35, "gamma": 99.41}, "sites": [["Ag", "1a", 0, 0, 0], ["Ag", "1a", -0.0169, 1.0108, 0.4965], ["As", "1a", 0.3582, 0.618, 0.8109], ["P", "1a", 0.5884, 0.3524, 0.3123], ["Se", "1a", 0.2408, 0.4038, 0.1378], ["Se", "1a", 0.3958, 0.2453, 0.6279], ["Se", "1a", 0.6195, 0.9776, 0.2375], ["Se", "1a", 0.9596, 0.6384, 0.7433]], "relaxed_in": "r²SCAN+rVV10", "starting_structure": "a calculated one from the Alexandria database"}, "values": {"r²SCAN_gap_without_the_coupling_eV": 1.66, "r²SCAN_gap_with_the_coupling_eV": 1.6, "valence_top_at": "near k = (0.16, −0.24, 0.37)", "conduction_bottom_at": "near k = (−0.52, 0.23, 0.31)", "valence_spin_splitting_meV": 27, "conduction_spin_splitting_meV": 69}, "ground_state": {"method": "r²SCAN+rVV10", "program": "dft", "energy_above_hull_meV_per_atom": 87, "magnetic_order": "none"}, "notes_on_the_results": {"notes": ["Without the coupling, neither edge is a threefold level that lies clear of the other bands, so no split-off energy is given.", "Spins at the valence edge: the band's two branches lie 27 meV apart, with their spins roughly along [1 0 −3]. The edge is a valley away from the k-points at which time reversal makes them meet, so it has no linear coefficient. Of such points the band comes nearest to the edge at the zone-boundary point k = (0, 0.5, −0.5), 53 meV lower, near which its branches part by 2αk, with α of 0.33 eV Å roughly along [2 −1 3] and next to nothing across it.", "Spins at the conduction edge: the band's two branches lie 69 meV apart, with their spins roughly along [1 0 0]. The edge is a valley away from the k-points at which time reversal makes them meet, so it has no linear coefficient. Of such points the band comes nearest to the edge at the zone-boundary point k = (0.5, −0.5, 0), 96 meV higher, near which its branches part by 2αk, with α of 0.17 eV Å roughly along [2 1 −3], 0.13 roughly along [0 1 0], and 0.09 at right angles to both."]}, "run_times": {"this_property": ["r²SCAN single point (8 atoms, 48 k-points): 15 s on 4 vCPUs (AMD EPYC).", "r²SCAN single point (8 atoms, 200 k-points): 14 s on 16 vCPUs (AMD EPYC).", "r²SCAN single point with band energies (8 atoms, 48 k-points, bands at 190 k-points): 21 s on 16 vCPUs (AMD EPYC).", "r²SCAN single point with band energies, 2 runs (8 atoms, 48 k-points): 18 s (bands at 45 k-points) and 39 s (bands at 93 k-points) on 4 vCPUs (AMD EPYC).", "r²SCAN+SOC single point with band energies (8 atoms, 48 k-points, with a search for the band edges over many further k-points): 42 s on 16 vCPUs (AMD EPYC).", "Together these used 25 vCPU-minutes."]}}